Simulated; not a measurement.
{"formula": "Mn2Fe3Sn(PO4)6", "space_group": "P1", "property": "orbital make-up of the electronic states", "method": {"name": "r²SCAN+U (U = 1.7 eV on Mn and 2.5 eV on Fe), with Löwdin's projections of the states", "program": "our DFT code", "known_error": "In our tests on eleven compounds of Cr to Ni, VASP's U, which acts on other orbitals than our DFT code's, gave the d states 1 to 9 points more of the valence edge, in one made the lowest empty state another band's, and moved the d states' centre up by up to 0.4 eV and the anion's p down by up to 0.6 in the five where those were compared, while another choice of orbitals often changes a share by 10 to 60% of itself."}, "notes": ["Our DFT code projects the states on free atoms' orbitals, made orthogonal by Löwdin's method, and our own script averages over energy, so counts and shares are approximate.", "A shell's centre is the mean energy of the middle 80% of its filled states, over all its element's atoms, and its marks are the means around their 10% and 90% points. Its count includes its share of the bonds, so a formally empty shell has one too.", "What a shell has below the lowest energy that is counted, as in the 2s bands of N, O and F, is left out, so its count can be short.", "Energies are from the Fermi level, and states are counted down to −12 eV, or −17 for Sn 5s. A shell may have gaps between its marks, so its centre is a mean and needn't be a level. Weight in a distant band can pull a mark far out, and the centre too.", "The U lowers the filled states of the shell that it acts on and raises the empty ones, so these figures depend on its size.", "Densities of states are of both spins, and are converged to about 5%, except beside narrow peaks and in dips. Those at the Fermi level are averaged over about 0.1 eV, so beside a steep edge they take in its tail.", "The rest of the states lies in shells that aren't named, such as most elements' outer s, or in no orbital, as between the atoms. Most metals' empty p shells aren't projected on, so their neighbours' counts and shares take in part of that weight.", "These states are calculated without spin–orbit coupling, which would split Sn 5p.", "The remaining notes are on the crystal's structure and ground state.", "r²SCAN+U can choose the wrong magnetic order, or give one to a crystal that really has none.", "With a U, an order of the d orbitals can distort a crystal far more than it really does."], "caution": "The crystal's structure or ground state is in some doubt; see the notes after the results.", "structure": {"cell": {"a": 8.472, "b": 8.48, "c": 8.607, "alpha": 119.28, "beta": 90.91, "gamma": 119.09}, "sites": [["Mn", "1a", 0, 0, 0], ["Mn", "1a", 0.4939, 0.008, 0.5074], ["Fe", "1a", 0.143, 0.7032, 0.8492], ["Fe", "1a", 0.3567, 0.2958, 0.6493], ["Fe", "1a", 0.8553, 0.2967, 0.1513], ["Sn", "1a", 0.6412, 0.7133, 0.3555], ["P", "1a", 0.0439, 0.8, 0.2476], ["P", "1a", 0.2462, 0.5039, 0.4586], ["P", "1a", 0.4462, 0.2045, 0.9578], ["P", "1a", 0.5502, 0.7935, 0.0381], ["P", "1a", 0.7505, 0.4947, 0.5457], ["P", "1a", 0.9613, 0.2042, 0.7541], ["O", "1a", 0.0021, 0.4262, 0.8216], ["O", "1a", 0.0537, 0.8338, 0.0841], ["O", "1a", 0.0892, 0.3247, 0.2634], ["O", "1a", 0.1122, 0.1729, 0.6837], ["O", "1a", 0.1832, 0.6241, 0.6113], ["O", "1a", 0.2386, 0.9728, 0.4058], ["O", "1a", 0.2466, 0.029, 0.9428], ["O", "1a", 0.3188, 0.3964, 0.5061], ["O", "1a", 0.3941, 0.8183, 0.9922], ["O", "1a", 0.4078, 0.6864, 0.4406], ["O", "1a", 0.4338, 0.1694, 0.7642], ["O", "1a", 0.477, 0.4215, 0.1099], ["O", "1a", 0.5133, 0.5741, 0.8912], ["O", "1a", 0.5634, 0.8361, 0.2379], ["O", "1a", 0.588, 0.3177, 0.5623], ["O", "1a", 0.6056, 0.1869, 0.01], ["O", "1a", 0.6841, 0.6144, 0.5067], ["O", "1a", 0.751, 0.97, 0.0557], ["O", "1a", 0.76, 0.0307, 0.5964], ["O", "1a", 0.8128, 0.3796, 0.3886], ["O", "1a", 0.8899, 0.8335, 0.313], ["O", "1a", 0.9096, 0.6749, 0.7393], ["O", "1a", 0.9479, 0.167, 0.9158], ["O", "1a", 0.994, 0.5745, 0.1804]], "relaxed_in": "r²SCAN+U (U = 1.7 eV on Mn and 2.5 eV on Fe)", "starting_structure": "a calculated one from the Materials Project"}, "values": {"filled_shells": {"Mn 3d": {"electrons_per_atom": 5.0, "centre_eV": -2.96, "lower_mark_eV": -5.5, "upper_mark_eV": -0.7}, "Fe 3d": {"electrons_per_atom": 5.6, "centre_eV": -6.11, "lower_mark_eV": -8.1, "upper_mark_eV": -2.2}, "Sn 5s": {"electrons_per_atom": 0.6, "centre_eV": -9.07, "lower_mark_eV": -10.4, "upper_mark_eV": -4.3}, "Sn 5p": {"electrons_per_atom": 0.9, "centre_eV": -6.5, "lower_mark_eV": -9.2, "upper_mark_eV": -3.1}, "P 3p": {"electrons_per_atom": 1.0, "centre_eV": -5.63, "lower_mark_eV": -7.6, "upper_mark_eV": -2.9}, "O 2p": {"electrons_per_atom": 5.1, "centre_eV": -3.44, "lower_mark_eV": -7.4, "upper_mark_eV": -1.0}}, "states_at_the_fermi_level_per_eV_per_atom": 0.16, "mean_states_per_eV_per_atom_in_ranges_from_the_fermi_level": {"−1.5 to 0 eV": 0.57, "−0.3 to 0 eV": 0.11, "0 to 0.3 eV": 0.092, "0 to 1.5 eV": 0.018}, "shares_at_the_fermi_level_percent": {"O 2p": 48, "Mn 3d": 45, "Fe 3d": 1, "P 3p": 1, "the rest": 5}, "states_at_the_fermi_level_per_eV_per_atom_of_its_element": {"Mn 3d": 1.32, "Fe 3d": 0.024, "Sn 5s": 0.002, "Sn 5p": 0.003, "P 3p": 0.007, "O 2p": 0.12}}, "ground_state": {"method": "r²SCAN+U", "program": "our DFT code", "energy_above_hull_meV_per_atom": 30, "magnetic_order": "ferrimagnetic", "kind_of_order_is_decided_in_this_method": false}, "notes_on_the_results": {"notes": ["Within 1.5 eV of the Fermi level the density of states, per eV and atom and averaged over about 0.1 eV, is highest (0.96) at −1.15 eV. Within 1.5 eV of the Fermi level it is lowest (0.000) at +1.25 eV.", "The remaining notes are on the crystal's structure and ground state.", "The crystal's relaxation began in space group R3 with 36 atoms in the primitive cell, and didn't keep that symmetry.", "The magnetic order is undecided, since the lowest states are too close to rank with confidence.", "The electrons with a U may settle in several states, and this is the lowest that a search found in this cell.", "The ground state's Fermi level lies about 0.2 eV below a gap of about 2.2 eV, with 1 hole between them for every 36 atoms. A functional without exact exchange, or a high symmetry, can spread out a carrier that the real crystal traps.", "The crystal comes out as a metal with its U, which suits insulators: a U favours moments, and an order of charges or orbitals that would open a gap can be missed."]}, "run_times": {"this_property": ["Our DFT code, r²SCAN+U single point with density of states (72 atoms, 75 k-points, 405-point k-mesh for the density of states, spin-polarised): 35 min on 32 vCPUs (AMD EPYC)."]}}